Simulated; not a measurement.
{"formula": "InGaO3", "space_group": "P6_3/mmc", "property": "barrier to an ion's migration", "of": {"ion": "O", "charge": -2, "mechanism": "vacancy", "path": "the easiest"}, "method": {"name": "r²SCAN in a supercell, on paths from nudged elastic bands in the learned potential PET-MAD", "program": "The DFT code, with UPET 0.3.1 and ASE 3.30 for the paths", "known_error": "For doubly charged ions in crystals without moments we have compared only four barriers with measurements, which plain r²SCAN missed by 0.1 to 0.3 eV, three of them too low."}, "notes": ["The barrier is the least energy, above the lowest form of one isolated vacancy, at which the hops that were found join into an endless path. The energy to make the vacancy, its binding to other defects, and zero-point motion are left out.", "The supercell has 90 atoms and repeats every 10.0 Å, with the crystal's lattice held. The vacancy is made by removing O²⁻, against a uniform background charge, so no polaron goes with it.", "An element's sites are numbered in the order in which the structure lists them.", "Fixed settings of the search for hops, unless a run says otherwise: BFGS relaxes the defect's forms to 0.015 eV/Å or for 150 steps, whichever comes first. A band starts with 5 to 9 images between its ends, and has springs of 1 eV/Å² and the improved tangent. FIRE moves it to 0.3 eV/Å or for 25 steps, and then, with its top image climbing and looser limits for the others, to 0.04 eV/Å or for 80 steps. A band that passes a resting place is split there. A top image that hasn't settled is then moved on its own, by BFGS. A hop is given up if its ends relax to other places, if over 0.12 eV/Å is left on its top image, or if an atom jumps over 2.2 Å between images. In a larger cell BFGS relaxes each form and saddle to 0.01 eV/Å or for 110 steps, with a saddle kept from moving along its band. Any band still running 120 minutes into the search is stopped, and so is any relaxation at 180 minutes.", "Fixed settings of DFT's correction of a hop: it takes up to 10 quasi-Newton steps, which start from the potential's force constants and move no atom over 0.2 Å. They end once the next is predicted to change the energy by under 0.02 eV, or 0.06 after the last that is allowed, and that change is added. A saddle whose first forces reach 0.15 eV/Å (rms) is also tested by a step off it, if any step is left.", "The remaining notes are on the crystal's structure and ground state.", "The gap of an oxide of Zn, Cd, In or tetravalent Sn in r²SCAN is often half the real one."], "caution": "Some of these results are doubtful; see the notes after them.", "values": {"barrier_eV": 1.35, "path_crosses_the_crystal": "in the ab plane", "hops_calculated_in_DFT": [{"between": "O2 and O2", "length_Å": 2.85, "direction": "along ⟨2 −2 1⟩", "saddle_above_the_lowest_form_eV": 1.35}, {"between": "O2 and O1", "length_Å": 2.74, "direction": "along ⟨2 −2 1⟩", "saddle_above_the_lowest_form_eV": 1.42}], "neighbours_of_the_moving_ion": {"at_the_limiting_saddle": "2 In at 1.95 Å, 1 more In at 2.60 Å and 4 O at 2.64 to 3.02 Å", "nearest_other_atom_there": "In at 3.10 Å", "nearest_In_there_had_they_not_moved": "1.69 Å", "nearest_In_when_it_is_on_its_lattice_site": "3 at 2.19 Å"}, "by_the_learned_potential_alone": {"barrier_without_size_correction_eV": 1.44, "energies_along_the_limiting_hop_without_size_correction_eV": [0.0, 0.4, 1.05, 1.44, 1.03, 0.28, 0.01], "limiting_hop_bows_by_Å": 0.3}}, "structure": {"cell": {"a": 3.321, "c": 12.046}, "sites": [["In", "2a", 0, 0, 0], ["Ga", "2c", "1/3", "2/3", 0.25], ["O", "2b", 0, 0, 0.25], ["O", "4f", "1/3", "2/3", 0.0875]], "relaxed_in": "r²SCAN", "starting_structure": "a measured one from the Crystallography Open Database"}, "ground_state": {"method": "r²SCAN", "program": "dft", "energy_above_hull_meV_per_atom": 0, "magnetic_order": "none"}, "notes_on_the_results": {"notes": ["The potential's own values and the neighbours at the saddle come from structures that the learned potential PET-MAD relaxed and DFT didn't. The potential was trained on r²SCAN, and has no notion of charge.", "As the potential relaxes it in this supercell, without DFT, the vacancy is lowest at O2. It is 0.90 eV higher at O1.", "For the lowest vacancy, the limiting saddle and the other saddle, DFT's energy is that of a structure which the potential relaxed and DFT didn't, since DFT's forces on it were already small.", "The barrier isn't corrected for the strain between the defect and its periodic copies, which is often worth 0.1 eV. The potential's correction, from a cell of 270 atoms (15.6 Å), wasn't applied, since its energies, on structures that it relaxed and DFT didn't, shift there against each other by up to 0.17 eV, which for an anion's vacancy may come from a change of its charge in the potential, and not from strain.", "On the potential's vacancy and saddle, r²SCAN found forces of 0.06 eV/Å (rms), so small that the energy to be gained by relaxing was only estimated.", "Joining hops into one network in all three directions takes 1.42 eV, by a calculation that rests partly on structures which only the potential relaxed.", "The saddle that limits the potential's easiest path in the larger cell lies there at 1.27 eV, against 1.44 eV in the supercell, so the cell's size may matter more than usual.", "In the supercell the potential has 1.44 eV for the saddle that limits its own easiest path, and on the same structures, with no atom moved, a second potential, PET-OMat, has 1.43 eV.", "The search follows a limited number of forms and hops, and can miss a lower path. Of 5 candidate hops, 4 were followed to a saddle."]}, "run_times": {"this_property": ["The learned potential PET-MAD, relaxations and nudged elastic bands for a vacancy's hops (89 atoms, at least 4 paths, minima and saddles relaxed again with 269 atoms): 5.7 min on 16 vCPUs (AMD EPYC).", "The learned potential PET-MAD, finite-difference Hessian to precondition DFT's steps, 3 runs (89 atoms): 59 to 66 s each on 4 vCPUs (Intel Xeon), summing to 3.1 min.", "r²SCAN single point, 3 runs (89 atoms, 1 k-point, charged cell): 40 to 53 s each on 4 vCPUs (AMD EPYC), summing to 2.3 min.", "Together these used 1.9 vCPU-hours."]}}